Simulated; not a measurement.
{"formula": "TiTaW2", "space_group": "F-43m", "property": "optical response and colour of a metal", "method": {"name": "r²SCAN", "program": "dft", "known_error": "In our tests on 21 metals, its reflectance near 633 nm missed the measured one by 4 percentage points in the median, but by 19 to 28 in copper, TiN and AuAl₂, and in an earlier test by 38 in VN."}, "notes": ["The spectrum is that of independent particles, without local fields or spin–orbit coupling. The free electrons' damping isn't calculated, but taken as 0.1 eV. The transitions between bands are smeared by 0.1 eV, and their lifetimes, which would smooth peaks and dips, are left out.", "A reflectance is a flat surface's at normal incidence, and the colour is that of its mirror reflection in daylight. They and ε are means over polarisations. The film is free-standing and has that mean ε, and the sunlight is AM1.5G. The sphere is far smaller than the wavelength, and a value for a range is a mean over photon energy. The dip is the lowest clear local minimum from 390 to 750 nm, and its place is only rough.", "The lowest plasmon is taken as the first energy at which ε₁ rises through zero with an ε₂ under 2, or under 5 if that zero is sharp. The strongest peak of energy loss can lie far higher. Over 8 eV ε₁ often grazes zero, so the plasmon can be many eV wide, and another zero could have counted. Its energy hasn't been tested against measurement."], "values": {"unscreened_plasma_energy_of_free_electrons_eV": 7.59, "lowest_plasmon_eV": 15.04, "interband_onset_eV": null, "reflectance_percent": {"450 nm": 49, "550 nm": 52, "633 nm": 50, "650 nm": 49}, "permittivity_at_633_nm": {"ε1": 3.8, "ε2": 19}, "dip_in_reflectance": {"wavelength_nm": 710, "reflectance_percent": 48}, "interband_ε2": {"0.5 eV": 62, "0.75 eV": 17, "1 eV": 11, "1.25 eV": 9.6, "1.5 eV": 11, "2 eV": 19, "3 eV": 18, "5 eV": 20}, "colour_CIELAB": {"L*": 77, "a*": -2, "b*": 2, "C*": 3}, "sunlight_absorbed_by_an_opaque_piece_percent": 36, "daylight_through_a_10_nm_film_percent": 22, "absorption_of_a_small_sphere_in_water_um2_per_um3": {"400 to 700 nm": 13, "700 to 1350 nm": 6.6}, "mean_interband_ε2_from_800_to_2500_nm": 17}, "structure": {"cell": {"a": 6.397}, "sites": [["Ti", "4a", 0, 0, 0], ["Ta", "4c", 0.25, 0.25, 0.25], ["W", "4b", 0.5, 0.5, 0.5], ["W", "4d", 0.75, 0.75, 0.75]], "relaxed_in": "r²SCAN", "starting_structure": "a calculated one from the Open Quantum Materials Database"}, "ground_state": {"method": "r²SCAN", "program": "dft", "energy_above_hull_meV_per_atom": 69, "magnetic_order": "none"}, "notes_on_the_results": {"notes": ["The mean ε₁ first rises through zero at 1.68 eV, but with an ε₂ of 15 that is too damped to count as a plasmon. The lowest zero that is sharp, or has little loss, is the plasmon at 15.04 eV.", "Up to 8 eV, the mean ε₂ of the transitions between bands has local peaks of 20 at 2.2 eV and 21 at 5.2 eV. It is already over 1 at 0.3 eV, the lowest energy that is looked at, so no onset is given. A clear window, in which it stays under 1 just above the plasmon, is looked for only where the plasmon lies under 5 eV.", "Between 0.5 and 5 eV, a small sphere of it in water absorbs with its most prominent peak at 1.57 eV, where its cross-section for each volume is 13 μm² per μm³ and ε is −3.7 + 13i. By 5 eV that cross-section has risen further, to 25. The sphere's plasmon needs ε₁ near −3.5 and a small ε₂."]}, "run_times": {"this_property": ["r²SCAN single point with independent-particle optics (4 atoms, 1,024 k-points, 69 bands, k·p interpolation between the k-points): 26 s on 4 vCPUs (AMD EPYC)."]}}